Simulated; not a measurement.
{"formula": "CaGe(SO4)3", "space_group": "R3c", "property": "infrared spectrum", "method": {"name": "r²SCAN, from the harmonic vibrations at Γ and the Born charges", "program": "dft", "known_error": "In our tests of r²SCAN on 200 measured infrared and Raman lines of 41 crystals, half of the frequencies were within 1.6% and nine in ten within 7%, soft ones worst, but no intensity was compared with a measurement."}, "notes": ["By symmetry, the optical modes are 16A1 + 33E, seen in both Raman and infrared spectra; and 17A2, seen in neither.", "Only a few kinds of bond are examined in naming a mode's motion, so it may also stretch others.", "The lines are at their harmonic, transverse frequencies. Stability away from Γ wasn't calculated. Intensities are areas, averaged over directions and for a mole of the formula as it's written. A relative one has the largest as 100, and is null where symmetry forbids the line. Brackets give the direction of the field that is absorbed. Only the main shares of the kinetic energy are given.", "The remaining notes are on the crystal's structure and ground state.", "The gap in r²SCAN is typically 20 to 30% too narrow, by our tests."], "caution": "The crystal's structure or ground state is in some doubt; see the notes after the results.", "structure": {"cell": {"a": 8.476, "c": 21.963}, "sites": [["Ca", "6a", 0, 0, -0.001], ["Ge", "6a", 0, 0, 0.2189], ["S", "18b", 0.0976, 0.3621, 0.2888], ["O", "18b", 0.0347, 0.2869, 0.9809], ["O", "18b", 0.1233, 0.2034, 0.2712], ["O", "18b", 0.1349, 0.482, 0.238], ["O", "18b", 0.2439, 0.4512, 0.3381]], "relaxed_in": "r²SCAN", "starting_structure": "a calculated one from the Materials Project"}, "values": {"infrared_active_lines": 49, "strongest_line_cm-1": 922, "its_intensity_km_per_mol": 2375, "total_intensity_km_per_mol": 12713, "highest_polar_longitudinal_frequency_cm-1": 1354, "lines": [{"frequency_cm-1": 76, "symmetry": "E (⊥ c)", "relative_intensity": 0, "raman_active": true, "kinetic_energy": "O 84%", "motion": "turns SO₄ groups"}, {"frequency_cm-1": 84, "symmetry": "A2", "relative_intensity": null, "raman_active": false, "kinetic_energy": "O 79%", "motion": "turns SO₄ groups"}, {"frequency_cm-1": 102, "symmetry": "E (⊥ c)", "relative_intensity": 0, "raman_active": true, "kinetic_energy": "O 95%", "motion": "turns SO₄ groups"}, {"frequency_cm-1": 119, "symmetry": "A1 (∥ c)", "relative_intensity": 0, "raman_active": true, "kinetic_energy": "O 62%, S 20%", "motion": "shifts SO₄ groups"}, {"frequency_cm-1": 124, "symmetry": "E (⊥ c)", "relative_intensity": 0, "raman_active": true, "kinetic_energy": "O 74%"}, {"frequency_cm-1": 128, "symmetry": "A1 (∥ c)", "relative_intensity": 0, "raman_active": true, "kinetic_energy": "O 74%"}, {"frequency_cm-1": 132, "symmetry": "A2", "relative_intensity": null, "raman_active": false, "kinetic_energy": "O 82%", "motion": "turns SO₄ groups"}, {"frequency_cm-1": 144, "symmetry": "E (⊥ c)", "relative_intensity": 0, "raman_active": true, "kinetic_energy": "O 68%, S 21%", "motion": "shifts SO₄ groups"}, {"frequency_cm-1": 154, "symmetry": "E (⊥ c)", "relative_intensity": 0, "raman_active": true, "kinetic_energy": "O 80%, S 18%", "motion": "shifts SO₄ groups"}, {"frequency_cm-1": 163, "symmetry": "E (⊥ c)", "relative_intensity": 0, "raman_active": true, "kinetic_energy": "O 70%, S 18%"}, {"frequency_cm-1": 166, "symmetry": "E (⊥ c)", "relative_intensity": 0, "raman_active": true, "kinetic_energy": "O 83%", "motion": "turns SO₄ groups"}, {"frequency_cm-1": 182, "symmetry": "A2", "relative_intensity": null, "raman_active": false, "kinetic_energy": "O 70%, S 28%", "motion": "shifts SO₄ groups"}, {"frequency_cm-1": 186, "symmetry": "A1 (∥ c)", "relative_intensity": 0, "raman_active": true, "kinetic_energy": "O 77%, S 20%", "motion": "shifts SO₄ groups"}, {"frequency_cm-1": 187, "symmetry": "E (⊥ c)", "relative_intensity": 3, "raman_active": true, "kinetic_energy": "O 70%"}, {"frequency_cm-1": 200, "symmetry": "E (⊥ c)", "relative_intensity": 4, "raman_active": true, "kinetic_energy": "O 58%, Ge 19%"}, {"frequency_cm-1": 202, "symmetry": "A2", "relative_intensity": null, "raman_active": false, "kinetic_energy": "O 72%"}, {"frequency_cm-1": 205, "symmetry": "A1 (∥ c)", "relative_intensity": 0, "raman_active": true, "kinetic_energy": "O 80%", "motion": "turns SO₄ groups"}, {"frequency_cm-1": 211, "symmetry": "E (⊥ c)", "relative_intensity": 7, "raman_active": true, "kinetic_energy": "O 49%, Ge 23%, S 20%"}, {"frequency_cm-1": 218, "symmetry": "A2", "relative_intensity": null, "raman_active": false, "kinetic_energy": "O 53%, Ca 28%"}, {"frequency_cm-1": 219, "symmetry": "A1 (∥ c)", "relative_intensity": 18, "raman_active": true, "kinetic_energy": "O 58%, Ge 37%"}, {"frequency_cm-1": 255, "symmetry": "E (⊥ c)", "relative_intensity": 11, "raman_active": true, "kinetic_energy": "Ca 39%, Ge 30%, O 28%"}, {"frequency_cm-1": 259, "symmetry": "A2", "relative_intensity": null, "raman_active": false, "kinetic_energy": "O 42%, Ge 36%"}, {"frequency_cm-1": 268, "symmetry": "E (⊥ c)", "relative_intensity": 28, "raman_active": true, "kinetic_energy": "Ca 40%, O 28%, Ge 23%"}, {"frequency_cm-1": 270, "symmetry": "A1 (∥ c)", "relative_intensity": 10, "raman_active": true, "kinetic_energy": "Ca 54%, O 39%"}, {"frequency_cm-1": 283, "symmetry": "E (⊥ c)", "relative_intensity": 0, "raman_active": true, "kinetic_energy": "O 35%, Ca 30%, Ge 28%"}, {"frequency_cm-1": 289, "symmetry": "A2", "relative_intensity": null, "raman_active": false, "kinetic_energy": "Ge 33%, Ca 32%, O 28%"}, {"frequency_cm-1": 348, "symmetry": "E (⊥ c)", "relative_intensity": 0, "raman_active": true, "kinetic_energy": "O 93%", "motion": "turns SO₄ groups"}, {"frequency_cm-1": 396, "symmetry": "E (⊥ c)", "relative_intensity": 5, "raman_active": true, "kinetic_energy": "O 97%", "motion": "bends SO₄ groups"}, {"frequency_cm-1": 407, "symmetry": "A2", "relative_intensity": null, "raman_active": false, "kinetic_energy": "O 90%"}, {"frequency_cm-1": 416, "symmetry": "A1 (∥ c)", "relative_intensity": 14, "raman_active": true, "kinetic_energy": "O 78%, Ge 19%", "motion": "stretches Ge–O"}, {"frequency_cm-1": 421, "symmetry": "E (⊥ c)", "relative_intensity": 14, "raman_active": true, "kinetic_energy": "O 83%", "motion": "stretches Ge–O"}, {"frequency_cm-1": 435, "symmetry": "A2", "relative_intensity": null, "raman_active": false, "kinetic_energy": "O 92%", "motion": "bends SO₄ groups"}, {"frequency_cm-1": 435, "symmetry": "E (⊥ c)", "relative_intensity": 5, "raman_active": true, "kinetic_energy": "O 92%", "motion": "bends SO₄ groups"}, {"frequency_cm-1": 445, "symmetry": "A1 (∥ c)", "relative_intensity": 0, "raman_active": true, "kinetic_energy": "O 100%", "motion": "bends SO₄ groups"}, {"frequency_cm-1": 482, "symmetry": "E (⊥ c)", "relative_intensity": 1, "raman_active": true, "kinetic_energy": "O 97%", "motion": "bends SO₄ groups"}, {"frequency_cm-1": 485, "symmetry": "A1 (∥ c)", "relative_intensity": 0, "raman_active": true, "kinetic_energy": "O 98%", "motion": "bends SO₄ groups"}, {"frequency_cm-1": 489, "symmetry": "E (⊥ c)", "relative_intensity": 0, "raman_active": true, "kinetic_energy": "O 95%", "motion": "bends SO₄ groups"}, {"frequency_cm-1": 494, "symmetry": "A2", "relative_intensity": null, "raman_active": false, "kinetic_energy": "O 96%", "motion": "bends SO₄ groups"}, {"frequency_cm-1": 564, "symmetry": "E (⊥ c)", "relative_intensity": 1, "raman_active": true, "kinetic_energy": "O 73%, S 26%", "motion": "bends SO₄ groups"}, {"frequency_cm-1": 570, "symmetry": "A1 (∥ c)", "relative_intensity": 3, "raman_active": true, "kinetic_energy": "O 72%, S 26%", "motion": "bends SO₄ groups"}, {"frequency_cm-1": 577, "symmetry": "E (⊥ c)", "relative_intensity": 4, "raman_active": true, "kinetic_energy": "O 72%, S 25%", "motion": "bends SO₄ groups"}, {"frequency_cm-1": 586, "symmetry": "A2", "relative_intensity": null, "raman_active": false, "kinetic_energy": "O 76%, S 24%", "motion": "bends SO₄ groups"}, {"frequency_cm-1": 592, "symmetry": "E (⊥ c)", "relative_intensity": 0, "raman_active": true, "kinetic_energy": "O 69%, S 30%", "motion": "bends SO₄ groups"}, {"frequency_cm-1": 607, "symmetry": "A1 (∥ c)", "relative_intensity": 0, "raman_active": true, "kinetic_energy": "O 70%, S 27%", "motion": "bends SO₄ groups"}, {"frequency_cm-1": 608, "symmetry": "A2", "relative_intensity": null, "raman_active": false, "kinetic_energy": "O 70%, S 30%", "motion": "bends SO₄ groups"}, {"frequency_cm-1": 609, "symmetry": "E (⊥ c)", "relative_intensity": 3, "raman_active": true, "kinetic_energy": "O 65%, S 32%", "motion": "bends SO₄ groups"}, {"frequency_cm-1": 660, "symmetry": "A1 (∥ c)", "relative_intensity": 2, "raman_active": true, "kinetic_energy": "O 70%, S 30%", "motion": "bends SO₄ groups"}, {"frequency_cm-1": 672, "symmetry": "E (⊥ c)", "relative_intensity": 4, "raman_active": true, "kinetic_energy": "O 73%, S 25%", "motion": "bends SO₄ groups"}, {"frequency_cm-1": 680, "symmetry": "A2", "relative_intensity": null, "raman_active": false, "kinetic_energy": "O 71%, S 25%", "motion": "bends SO₄ groups"}, {"frequency_cm-1": 682, "symmetry": "E (⊥ c)", "relative_intensity": 9, "raman_active": true, "kinetic_energy": "O 74%, S 23%", "motion": "bends SO₄ groups"}, {"frequency_cm-1": 854, "symmetry": "E (⊥ c)", "relative_intensity": 0, "raman_active": true, "kinetic_energy": "O 57%, S 43%", "motion": "stretches S–O antisymmetrically"}, {"frequency_cm-1": 922, "symmetry": "E (⊥ c)", "relative_intensity": 100, "raman_active": true, "kinetic_energy": "O 66%, S 33%", "motion": "stretches S–O antisymmetrically"}, {"frequency_cm-1": 923, "symmetry": "A1 (∥ c)", "relative_intensity": 76, "raman_active": true, "kinetic_energy": "O 59%, S 41%", "motion": "stretches S–O antisymmetrically"}, {"frequency_cm-1": 971, "symmetry": "A2", "relative_intensity": null, "raman_active": false, "kinetic_energy": "O 88%", "motion": "stretches S–O"}, {"frequency_cm-1": 974, "symmetry": "E (⊥ c)", "relative_intensity": 47, "raman_active": true, "kinetic_energy": "O 81%, S 18%", "motion": "stretches S–O"}, {"frequency_cm-1": 986, "symmetry": "E (⊥ c)", "relative_intensity": 3, "raman_active": true, "kinetic_energy": "O 87%", "motion": "stretches S–O"}, {"frequency_cm-1": 1034, "symmetry": "A1 (∥ c)", "relative_intensity": 3, "raman_active": true, "kinetic_energy": "O 93%", "motion": "stretches S–O"}, {"frequency_cm-1": 1121, "symmetry": "A2", "relative_intensity": null, "raman_active": false, "kinetic_energy": "O 63%, S 37%", "motion": "stretches S–O antisymmetrically"}, {"frequency_cm-1": 1191, "symmetry": "A2", "relative_intensity": null, "raman_active": false, "kinetic_energy": "O 71%, S 29%", "motion": "stretches S–O antisymmetrically"}, {"frequency_cm-1": 1192, "symmetry": "E (⊥ c)", "relative_intensity": 22, "raman_active": true, "kinetic_energy": "O 72%, S 28%", "motion": "stretches S–O antisymmetrically"}, {"frequency_cm-1": 1204, "symmetry": "E (⊥ c)", "relative_intensity": 36, "raman_active": true, "kinetic_energy": "O 70%, S 30%", "motion": "stretches S–O antisymmetrically"}, {"frequency_cm-1": 1246, "symmetry": "A1 (∥ c)", "relative_intensity": 1, "raman_active": true, "kinetic_energy": "O 65%, S 35%", "motion": "stretches S–O antisymmetrically"}, {"frequency_cm-1": 1286, "symmetry": "E (⊥ c)", "relative_intensity": 17, "raman_active": true, "kinetic_energy": "O 58%, S 42%", "motion": "stretches S–O antisymmetrically"}, {"frequency_cm-1": 1304, "symmetry": "A1 (∥ c)", "relative_intensity": 49, "raman_active": true, "kinetic_energy": "O 58%, S 42%", "motion": "stretches S–O antisymmetrically"}, {"frequency_cm-1": 1312, "symmetry": "E (⊥ c)", "relative_intensity": 32, "raman_active": true, "kinetic_energy": "O 57%, S 43%", "motion": "stretches S–O antisymmetrically"}, {"frequency_cm-1": 1378, "symmetry": "A2", "relative_intensity": null, "raman_active": false, "kinetic_energy": "O 58%, S 42%", "motion": "stretches S–O antisymmetrically"}]}, "ground_state": {"method": "r²SCAN", "program": "dft", "energy_above_hull_meV_per_atom": 4, "magnetic_order": "none"}, "notes_on_the_results": {"notes": ["The Born charges, as means over directions and each element's atoms, are 2.66 for Ca, 4.54 for Ge, 3.82 for S and −1.55 for O. A line's dipole needn't follow from the mean Born charges, since their principal values run from 3.14 to 4.77 for S and from −3.40 to −0.77 for O.", "The remaining notes are on the crystal's structure and ground state.", "The crystal's relaxation moved far from the starting structure."]}, "run_times": {"this_property": ["r²SCAN DFPT Γ-point phonons, permittivity and Born charges with their ground state (34 atoms, 3×3×3 k-mesh, further k-points of its own for the field's response): 96 s on 16 vCPUs (Intel Xeon)."]}}